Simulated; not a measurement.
{"formula": "Cs2Ce2PaSe6", "space_group": "C2/m", "property": "electric field gradients and quadrupole couplings", "method": {"name": "r²SCAN+rVV10", "program": "dft", "known_error": "In our tests on 74 crystals, none a known magnet or with a U, 83 quadrupole couplings lay typically 10% from the measured ones, but small ones can be far off, and in four salts with nearly degenerate d orbitals Fe's Mössbauer splittings were mostly 1.6 to 3 times too large."}, "notes": ["The gradients are for atoms at rest. Vzz is the tensor's principal value of largest size. A coupling is the size of eQVzz/h, for the isotope's tabulated quadrupole moment Q (Stone, IAEA, INDC(NDS)-0833, 2021). A site's number counts its element's sites in the structure's order.", "Spin–orbit coupling is left out, which can move the gradients at and beside Ce and Pa. In our tests it moved some heavy elements' by next to nothing, and Bi's in Bi₂Se₃ by over half.", "The gradients are those of the magnetic state, whose order, uneven filling of the orbitals or slight distortion can give a site a gradient or an asymmetry that the structure's symmetry forbids. Where it makes a site's atoms differ, the largest is given. An NQR line leaves out the hyperfine field of that order, which would split it.", "The remaining notes are on the crystal's structure and ground state.", "Few compounds of Pa have been made, so a missing competing phase is likelier than usual.", "r²SCAN leaves the 4f electron of trivalent Ce at the Fermi level, which can make an insulator a metal. A partly filled 4f shell has several states in r²SCAN, and a calculation can end in one that is up to 0.1 eV per atom above the lowest.", "A partly filled 5f shell has several states in r²SCAN, and a calculation can end in one that is up to 0.1 eV per atom above the lowest, with another gap and another ranking of the magnetic orders.", "r²SCAN puts the filled 5f levels of protactinium too high and the empty ones too low, so the real gap may be much wider than r²SCAN's.", "With spin–orbit coupling a gap in r²SCAN+rVV10 is usually too narrow, so it needn't be nearer the real one than the gap without.", "r²SCAN+rVV10 can choose the wrong magnetic order, or give one to a crystal that really has none."], "caution": "Some of these results are doubtful; see the notes after them.", "values": {"sites": {"Cs": {"Vzz_1e21_V_per_m2": -9.82, "asymmetry": 0.11, "Vzz_axis": "at 44° to its shortest bond (to Se)", "isotope": "133Cs", "quadrupole_coupling_size_MHz": 0.814, "highest_NQR_line_MHz": 0.174}, "Ce": {"Vzz_1e21_V_per_m2": null}, "Pa": {"Vzz_1e21_V_per_m2": null}, "Se1": {"Vzz_1e21_V_per_m2": -1.25, "asymmetry": 0.6}, "Se2": {"Vzz_1e21_V_per_m2": -0.75, "asymmetry": 0.94}}}, "structure": {"cell": {"a": 7.498, "b": 12.931, "c": 8.81, "beta": 106.78}, "sites": [["Cs", "4g", 0, 0.17, 0], ["Ce", "4h", 0, 0.3338, 0.5], ["Pa", "2c", 0, 0, 0.5], ["Se", "4i", 0.2573, 0, 0.3134], ["Se", "8j", 0.2242, 0.1613, 0.6865]], "relaxed_in": "r²SCAN+rVV10", "starting_structure": "a calculated one from the Alexandria database"}, "ground_state": {"method": "r²SCAN+rVV10", "program": "dft", "energy_above_hull_meV_per_atom": 15, "magnetic_order": "ferrimagnetic", "kind_of_order_is_decided_in_this_method": false}, "notes_on_the_results": {"notes": ["In 10²¹ V/m², Vzz comes out as +4.54 (asymmetry 0.07) at Ce and +8.89 (asymmetry 0.21) at Pa. That isn't given as a value, since the f shell may be partly filled, and this calculation can't be relied on for which of its orbitals are filled.", "Where the asymmetry is near 1, Vzz's sign and axis say little.", "The remaining notes are on the crystal's structure and ground state.", "The ground state's moments on protactinium are the spins alone, without the orbital moments that spin–orbit coupling brings. The real moments on protactinium, and their order, may be quite different, or they may vanish.", "The magnetic order is undecided, since the lowest states are too close to rank with confidence."]}, "run_times": {"this_property": ["r²SCAN+rVV10 single point with electric field gradients (11 atoms, 100 k-points, spin-polarised): 2.0 min on 16 vCPUs (Intel Xeon)."]}}